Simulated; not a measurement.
{"formula": "P5N5Br10", "space_group": "P-1", "property": "band gap", "method": {"name": "HSE06, without phonons or spin–orbit coupling, but for the values that name the coupling", "program": "dft", "known_error": "In our tests on crystals of molecules or rare-gas atoms, HSE06's gap was 2 to 4.6 eV narrower than our G₀W₀'s and 3.8 narrower than one measured band gap, though 0.3 above one edge of absorption."}, "notes": ["HSE06's band edges were sought on its k-mesh, at points where the ground state's bands lie at or near their edges, and where its own levels pointed to a narrower gap. So a place that symmetry doesn't fix is usually taken from those bands, and is only rough.", "Coordinates of k are in the reciprocal axes of the conventional cell."], "structure": {"cell": {"a": 9.321, "b": 10.341, "c": 11.844, "alpha": 101.3, "beta": 112.89, "gamma": 93.16}, "sites": [["P", "2i", 0.1139, 0.3143, 0.406], ["P", "2i", 0.1459, 0.4785, 0.2457], ["P", "2i", 0.1914, 0.0411, 0.3362], ["P", "2i", 0.3075, 0.0069, 0.1405], ["P", "2i", 0.3327, 0.2945, 0.1684], ["N", "2i", 0.1487, 0.4494, 0.372], ["N", "2i", 0.1622, 0.1892, 0.3379], ["N", "2i", 0.1879, 0.3706, 0.154], ["N", "2i", 0.2853, 0.1429, 0.1002], ["N", "2i", 0.2983, 0.9896, 0.2667], ["Br", "2i", 0.0349, 0.0922, 0.7455], ["Br", "2i", 0.0867, 0.4809, 0.8712], ["Br", "2i", 0.1355, 0.723, 0.6312], ["Br", "2i", 0.1386, 0.8555, 0.9822], ["Br", "2i", 0.2331, 0.3534, 0.6112], ["Br", "2i", 0.297, 0.6696, 0.2993], ["Br", "2i", 0.3053, 0.009, 0.5252], ["Br", "2i", 0.4696, 0.3836, 0.0796], ["Br", "2i", 0.462, 0.0473, 0.8449], ["Br", "2i", 0.4939, 0.6678, 0.6334]], "relaxed_in": "r²SCAN+rVV10", "starting_structure": "a measured one from the Crystallography Open Database"}, "values": {"band_gap_eV": 4.59, "gap_type": "indirect", "valence_top_at": "zone-boundary point k = (0, 0.5, 0)", "conduction_bottom_at": "Γ", "least_direct_gap_eV": 4.63, "least_direct_gap_at": "near k = (−0.03, 0.11, 0.04)", "band_gap_with_spin_orbit_eV": 4.57}, "ground_state": {"method": "r²SCAN+rVV10", "program": "dft", "energy_above_hull_meV_per_atom": 0, "band_gap_eV": 3.71, "magnetic_order": "none"}, "notes_on_the_results": {"notes": ["The gap with spin–orbit coupling is HSE06's, less the 0.02 eV that the coupling takes from the gap in r²SCAN on this structure."]}, "run_times": {"this_property": ["HSE06 single point with band energies (40 atoms, 6 k-points, bands at 7 k-points): 86 s on 32 vCPUs (Intel Xeon).", "r²SCAN single point, 2 runs (40 atoms): 22 s (12 k-points) and 71 s (48 k-points) on 16 vCPUs (Intel Xeon).", "r²SCAN single point with band energies, 3 runs (40 atoms, 12 k-points): from 10 s (bands at 15 k-points) to 27 s (bands at 23 k-points) on 16 vCPUs, summing to 51 s.", "r²SCAN+SOC single point with band energies (40 atoms, 12 k-points, with a search for the band edges over many further k-points): 26 s on 16 vCPUs (AMD EPYC).", "Together these used 91 vCPU-minutes.", "Of these, the runs added for a study of the band edges with spin–orbit coupling (methods run: r²SCAN, r²SCAN+SOC) used 45 vCPU-minutes.", "A calculation may also rest on runs that weren't added for it."]}}